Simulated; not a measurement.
{"formula": "MgZnO2", "space_group": "R-3m", "property": "effective masses", "method": {"name": "r²SCAN without spin–orbit coupling or phonons, as the bare bands' conductivity masses, averaged over each edge's carriers at 300 K", "program": "The DFT code and BoltzTraP2 26.3.1", "known_error": "In our tests against HSE06 with spin–orbit coupling, r²SCAN's mean masses were 8% off for the electrons of 12 semiconductors and 13% off for the holes of nine, which were mostly too light."}, "notes": ["A carrier's mass is the harmonic mean over directions.", "The distance to the next band is the least at one k-point, among the states within 0.1 eV of the edge.", "Coordinates of k are in the reciprocal axes of the conventional cell.", "The remaining notes are on the crystal's structure and ground state.", "The gap of an oxide of Zn, Cd, In or tetravalent Sn in r²SCAN is often half the real one."], "structure": {"cell": {"a": 3.152, "c": 16.797}, "sites": [["Mg", "3a", 0, 0, 0], ["Zn", "3b", 0, 0, 0.5], ["O", "6c", 0, 0, 0.3962]], "relaxed_in": "r²SCAN", "starting_structure": "a calculated one from the Alexandria database"}, "values": {"electron_mass_mₑ": 0.48, "electron_masses_by_direction_mₑ": {"in the ab plane": 0.69, "along c": 0.3}, "electron_density_of_states_mass_mₑ": 0.51, "effective_density_of_conduction_states_at_300_K_per_cm3": 9e+18, "conduction_bottom_at": "Γ", "distance_to_the_next_conduction_band_eV": "over 5", "hole_mass_mₑ": 2.2, "hole_masses_by_direction_mₑ": {"in the ab plane": 2.5, "along c": 1.9}, "hole_density_of_states_mass_mₑ": 4.2, "effective_density_of_valence_states_at_300_K_per_cm3": 2.2e+20, "valence_top_at": "zone-boundary point k = (0, 0, 1.5)", "distance_to_the_next_valence_band_eV": 0.0}, "ground_state": {"method": "r²SCAN", "program": "dft", "energy_above_hull_meV_per_atom": 266, "magnetic_order": "none"}, "notes_on_the_results": {"notes": ["Electrons, whose edge lies at Γ: 0.69 mₑ in the ab plane and 0.30 along c, with a harmonic mean of 0.48. Their density-of-states mass, with all bands and valleys, is 0.51 mₑ. At the edge's own wavevector, the next band lies 5.75 eV higher. Among the states within 0.1 eV of the edge, that vertical distance falls to about 5.57 eV.", "Two bands meet at the valence top, to within 5 meV.", "The remaining notes are on the crystal's structure and ground state.", "Another structure of this formula, one from the Materials Project in space group R-3m too but 21% smaller in volume, lies 216 meV per atom below the crystal."]}, "run_times": {"this_property": ["r²SCAN single point with band energies, 5 runs (4 atoms, 196 k-points): from 5 s (bands at 132 k-points) to 7 s (bands at 290 k-points) on 4 vCPUs (AMD EPYC), summing to 29 s.", "BoltzTraP2, band interpolation and Boltzmann transport (4 atoms, 3 bands, 577 irreducible k-points): 14 s on 4 vCPUs (AMD EPYC).", "Together these used 2.9 vCPU-minutes."]}}